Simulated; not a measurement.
{"formula": "Y2RuIr", "space_group": "Fm-3m", "property": "plasma frequency and Fermi velocity", "method": {"name": "r²SCAN", "program": "The DFT code and BoltzTraP2 26.3.1", "known_error": "In our tests on 28 metals, its plasma frequencies missed the measured ones by 13% in the median and were mostly too high, most of all in the magnets Fe and FeSn, at 1.7 and 2.6 times the measured."}, "notes": ["BoltzTraP2 interpolated the bands from 104 irreducible k-points. The sums over the Fermi surface are at 300 K, without spin–orbit coupling. The plasma frequency is Drude's, unscreened. All electrons are taken to have one mean free path λ, which isn't calculated. Correlations that make electrons heavier are left out."], "values": {"plasma_frequency_eV": 6.56, "rms_fermi_velocity_1e5_m_per_s": 8.6, "resistivity_times_mean_free_path_1e-16_ohm_m2": 10.1}, "structure": {"cell": {"a": 6.803}, "sites": [["Y", "8c", 0.25, 0.25, 0.25], ["Ru", "4a", 0, 0, 0], ["Ir", "4b", 0.5, 0.5, 0.5]], "relaxed_in": "r²SCAN", "starting_structure": "a calculated one from the Materials Project"}, "ground_state": {"method": "r²SCAN", "program": "dft", "energy_above_hull_meV_per_atom": 31, "magnetic_order": "none"}, "notes_on_the_results": {"notes": ["On their own k-mesh, these sums have 0.44 states per eV and atom at the Fermi level."]}, "run_times": {"this_property": ["r²SCAN single point with band energies, 3 runs (4 atoms, 8×8×8 k-mesh): from 6 s (bands at 45 k-points) to 14 s (bands at 320 k-points) on 4 vCPUs, summing to 27 s.", "BoltzTraP2, band interpolation and Boltzmann transport, 2 runs (4 atoms, 2 bands): 6 s (45 irreducible k-points) and 6 s (104 irreducible k-points) on 4 vCPUs (AMD EPYC).", "Together these used 2.6 vCPU-minutes."]}}